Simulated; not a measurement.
{"formula": "LiAsF6·3H2O", "space_group": "P6_3mc", "property": "phonon spectrum", "method": {"name": "harmonic phonons by finite displacements in r²SCAN+rVV10", "program": "The DFT code for the forces and phonopy 4.13 for the interpolation, with our own scripts for the force constants and sums", "known_error": "In our tests of r²SCAN on insulators without moments, the highest optical frequency at Γ, without any longitudinal shift, was typically 1.3% from the measured one (91 crystals) and the entropy at 298 K 1.2% (62), with nine in ten within about 6 and 4%, but one soft polar mode was 30% too low."}, "notes": ["The force constants are from frozen waves at 4 distinct wavevectors, on a superlattice that is at least 10 Å across.", "The LO–TO splitting is from Born charges and ε∞ found by perturbation theory with r²SCAN.", "The optical frequencies at Γ are without the shift of the longitudinal modes.", "The sums over the modes are given whether or not the crystal survives to each temperature, and leave out anharmonicity and thermal expansion.", "An instability between the calculated wavevectors could be missed, as could a weak one to a uniform strain.", "The Debye temperature is that of a Debye spectrum with the same mean frequency, and can lie far from the usual one, which rests on the sound waves.", "The dispersion's lines are in the reciprocal axes of the conventional cell, and run from Γ up to the wave that doubles the primitive cell. A point with * is interpolated, which is least sure for the lowest branches, and can make a real mode imaginary. At ζ = 0 the longitudinal modes have their shift for that direction. Only the lowest and the highest modes are listed, and … stands for the rest.", "The remaining notes are on the crystal's structure and ground state.", "The gap in r²SCAN+rVV10 is typically 20 to 30% too narrow, by our tests."], "caution": "Some of these results are doubtful; see the notes after them.", "structure": {"cell": {"a": 8.269, "c": 5.285}, "sites": [["Li", "2a", 0, 0, -0.0043], ["H", "12d", 0.0597, 0.3049, 0.2399], ["As", "2b", "1/3", "2/3", 0.8844], ["O", "6c", 0.1115, 0.8885, 0.2461], ["F", "6c", 0.2338, 0.7662, 0.6971], ["F", "6c", 0.4328, 0.5672, 0.076]], "relaxed_in": "r²SCAN+rVV10", "starting_structure": "a calculated one from the Materials Project"}, "values": {"has_imaginary_modes": false, "highest_frequency_cm-1": 3810, "optical_frequencies_at_gamma_cm-1": [43, 43, 45, 53, 70, 70, 71, 82, 83, 83, 131, 131, 132, 137, 160, 160, 164, 164, 170, 170, 188, 188, 222, 222, 238, 238, 240, 246, 250, 250, 263, 264, 291, 293, 296, 296, 315, 322, 322, 338, 350, 353, 355, 365, 365, 368, 368, 368, 373, 377, 377, 387, 387, 394, 394, 396, 396, 415, 415, 428, 516, 533, 533, 555, 555, 573, 573, 597, 628, 654, 654, 655, 655, 655, 662, 676, 695, 695, 705, 705, 719, 1603, 1603, 1614, 1614, 1631, 1684, 3728, 3728, 3730, 3732, 3732, 3750, 3794, 3796, 3797, 3797, 3805, 3805], "highest_longitudinal_frequency_at_gamma_cm-1": 3810, "frequencies_at_zone_boundary_cm-1": {"L": [34, 34, 49, 49, 64, 64, 65, 65, 75, 75, 91, 91, 119, 119, 125, 125, 134, 134, 179, 179, 179, 179, 190, 190, 202, 202, 209, 209, 236, 236, 236, 236, 261, 261, 263, 263, 300, 300, 319, 319, 322, 322, 351, 351, 366, 366, 366, 366, 373, 373, 379, 379, 389, 389, 408, 408, 417, 417, 440, 440, 496, 496, 531, 531, 535, 535, 563, 563, 566, 566, 594, 594, 604, 604, 636, 636, 665, 665, 690, 690, 707, 707, 730, 730, 1607, 1607, 1622, 1622, 1633, 1633, 3730, 3730, 3732, 3732, 3735, 3735, 3796, 3796, 3800, 3800, 3804, 3804], "M": [37, 39, 47, 48, 52, 60, 63, 66, 68, 75, 83, 88, 102, 115, 123, 129, 135, 161, 164, 171, 171, 172, 185, 188, 190, 224, 234, 235, 236, 246, 249, 250, 252, 261, 265, 288, 293, 296, 296, 311, 324, 331, 338, 351, 354, 354, 364, 365, 365, 367, 369, 370, 371, 387, 390, 391, 398, 401, 401, 405, 423, 426, 438, 515, 525, 552, 555, 560, 577, 590, 608, 628, 629, 642, 649, 662, 663, 669, 684, 687, 703, 713, 716, 725, 1603, 1613, 1618, 1625, 1650, 1654, 3727, 3728, 3729, 3732, 3736, 3750, 3795, 3796, 3797, 3804, 3808, 3808], "A": [41, 41, 41, 41, 41, 41, 66, 66, 78, 78, 78, 78, 128, 128, 128, 128, 135, 135, 177, 177, 177, 177, 180, 180, 203, 203, 203, 203, 237, 237, 237, 237, 255, 255, 265, 265, 305, 305, 320, 320, 320, 320, 351, 351, 365, 365, 365, 365, 375, 375, 375, 375, 388, 388, 412, 412, 412, 412, 440, 440, 495, 495, 534, 534, 534, 534, 557, 557, 557, 557, 616, 616, 617, 617, 617, 617, 665, 665, 702, 702, 702, 702, 736, 736, 1607, 1607, 1607, 1607, 1650, 1650, 3729, 3729, 3729, 3729, 3739, 3739, 3795, 3795, 3800, 3800, 3800, 3800]}, "dispersion_cm-1": {"(ζ, 0, 0)": {"ζ = 0": [0, 0, 0, 43, 43, 45, 53, 70, 71, 72, 82, 83, 83, 131, 132, 137, 137, 160, 160, 164, "…", 3794, 3796, 3797, 3805, 3805, 3810], "ζ = 1/4*": [22, 26, 43, 45, 49, 54, 55, 70, 72, 77, 78, 80, 87, 125, 129, "…", 3796, 3797, 3804, 3806, 3809], "ζ = 1/2": [37, 39, 47, 48, 52, 60, 63, 65, 68, 75, 83, 88, 102, 115, 123, "…", 3796, 3797, 3804, 3808, 3809]}, "(ζ, ζ, 0)": {"ζ = 0": [0, 0, 0, 43, 43, 45, 53, 70, 71, 72, 82, 83, 83, 131, 132, 137, 137, 160, 160, 164, "…", 3794, 3796, 3797, 3805, 3805, 3810], "ζ = 1/3*": [39, 39, 47, 55, 60, 60, 62, 62, 66, 66, 86, 99, 99, 109, 125, 130, 130, 163, 163, 171, 171, 177, 177, "…", 3750, 3796, 3796, 3796, 3803, 3808, 3808], "ζ = 1/2": [37, 39, 47, 48, 52, 60, 63, 65, 68, 75, 83, 88, 102, 115, 123, "…", 3796, 3797, 3804, 3808, 3809]}, "(0, 0, ζ)": {"ζ = 0": [0, 0, 0, 43, 43, 45, 53, 70, 70, 71, 83, 83, 90, 131, 131, 132, 137, 160, 160, 164, 164, 170, 170, 188, 188, "…", 3750, 3794, 3796, 3797, 3797, 3805, 3805], "ζ = 1/4*": [28, 28, 37, 43, 43, 43, 58, 69, 72, 72, 81, 81, 120, 122, 122, 133, 136, 149, 149, 167, 167, 184, 184, "…", 3747, 3794, 3796, 3798, 3798, 3803, 3803], "ζ = 1/2": [41, 41, 41, 41, 41, 41, 66, 66, 78, 78, 78, 78, 128, 128, 128, 128, 135, 135, 177, 177, 177, 177, 180, 180, 203, 203, 203, 203, 237, 237, 237, 237, 255, 255, 265, 265, 305, 305, 320, 320, 320, 320, 351, 351, "…", 1650, 1650, 3729, 3729, 3729, 3729, 3739, 3739, 3795, 3795, 3800, 3800, 3800, 3800]}}, "density_of_states": {"bin_width_cm-1": 200, "percent_of_modes": [24, 30, 15, 13, 0, 0, 0, 0, 6, 0, 0, 0, 0, 0, 0, 0, 0, 0, 9, 3]}, "mean_frequency_cm-1": 821, "mean_frequency_by_element_cm-1": {"Li": 372, "H": 1664, "As": 345, "O": 393, "F": 345}, "debye_temperature_of_the_mean_frequency_K": 1574, "widest_gap_cm-1": 2043, "branch_groups": [{"branches": 42, "range_cm-1": [0, 331], "kinetic_energy_percent": {"F": 38, "O": 36, "H": 14}}, {"branches": 36, "range_cm-1": [338, 669], "kinetic_energy_percent": {"F": 47, "H": 34}}, {"branches": 6, "range_cm-1": [676, 747], "kinetic_energy_percent": {"F": 55, "As": 25, "H": 17}}, {"branches": 6, "range_cm-1": [1603, 1684], "kinetic_energy_percent": {"H": 92}}, {"branches": 6, "range_cm-1": [3727, 3750], "kinetic_energy_percent": {"H": 96}}, {"branches": 6, "range_cm-1": [3794, 3810], "kinetic_energy_percent": {"H": 93}}], "zero_point_energy_meV_per_atom": 152.6, "vibrational_free_energy_meV_per_atom": {"50 K": 152, "100 K": 150, "200 K": 141, "298 K": 125, "600 K": 48, "1000 K": -102}, "vibrational_entropy_J_per_K_mol_atoms": {"50 K": 2.1, "100 K": 5.5, "200 K": 12.3, "298 K": 18.0, "600 K": 30.6, "1000 K": 41.1}, "isochoric_heat_capacity_J_per_K_mol_atoms": {"50 K": 3.2, "100 K": 6.9, "200 K": 12.8, "298 K": 15.9, "600 K": 19.6, "1000 K": 21.3}, "isochoric_specific_heat_at_298_K_J_per_g_K": 1.09, "mean_on_site_force_constant_N_per_m": {"Li": 65, "H": 296, "As": 839, "O": 615, "F": 187}, "rms_displacement_along_one_axis_at_298_K_Å": {"Li": 0.146, "H": 0.282, "As": 0.139, "O": 0.151, "F": 0.19}, "rms_displacement_along_one_axis_at_0_K_Å": {"Li": 0.091, "H": 0.178, "As": 0.046, "O": 0.076, "F": 0.075}, "rms_displacement_by_axis_at_298_K_Å": {"Li": {"c": 0.129, "perpendicular to c": 0.154}, "H": {"c": 0.247, "perpendicular to c": 0.297}, "As": {"c": 0.181, "perpendicular to c": 0.113}, "O": {"c": 0.148, "perpendicular to c": 0.153}, "F": {"c": 0.233, "perpendicular to c": 0.165}}}, "ground_state": {"method": "r²SCAN+rVV10", "program": "dft", "energy_above_hull_meV_per_atom": 0, "magnetic_order": "none"}, "notes_on_the_results": {"notes": ["The zone's boundary is listed only where a wave doubles the cell. The softest mode there has 58% of its kinetic energy on F and 40% on As, and moves the atoms mostly along c.", "The displacements are rough, since they rest on long waves that slide layers, chains or molecules past one another."]}, "run_times": {"this_property": ["r²SCAN+rVV10 single point (34 atoms, 72 k-points): 28 s on 4 vCPUs (AMD EPYC).", "r²SCAN+rVV10 single point, 91 runs: from 10 s (34 atoms, 72 k-points) to 55 s (68 atoms, 36 k-points) on 16 vCPUs (AMD EPYC), summing to 45 min.", "r²SCAN DFPT permittivity and Born charges with their ground state (34 atoms, 45 k-points, further k-points of its own for the field's response): 27 s on 16 vCPUs (AMD EPYC).", "phonopy, phonon spectrum and thermal properties from given force constants (34 atoms): 8 s on 4 vCPUs (AMD EPYC).", "phonopy, phonon density of states from given force constants (34 atoms): 4 s on 4 vCPUs (AMD EPYC).", "phonopy, phonon dispersion from given force constants (34 atoms): 2 s on 4 vCPUs (AMD EPYC).", "Together these used 12 vCPU-hours."]}}